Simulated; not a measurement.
{"material": "amorphous SiO₂/largely crystalline HfO₂ with an oxide layer of 75% Ag and 25% Mo", "family": "dipole layers between amorphous silica and largely crystalline hafnia", "design": {"dopant": "Mo", "codopant": "Ag", "share": 75}, "added_cations_1e14_per_cm2": {"Ag": 5.44, "Mo": 1.81}, "method": "Learned potentials made this structure. NEP89 quenched the two films, and PET-MAD relaxed them, and then, with every mass set to 25 u, melted the middle of the stack at 5000 K, held it at 3200 K for 4.5 ps, cooled it to 1400 K in 9 ps and then to 100 K, and relaxed it. r²SCAN at 500 eV (PAW, Γ point, dipole correction) then relaxed it for up to 12 steps, towards 0.12 eV/Å. Atoms tagged 0 stayed where the potentials put them, and those tagged 2 moved as one body. The undoped stacks' and crystalline oxides' values were calculated beforehand in the DFT code, with the same PAW files. A threshold shift is the vacuum step of a blank, which is the same stack with a layer of HfO₂, less this stack's.", "check_against_measurements": "This method missed its check: for six elements, differences between mean shifts were 0.32 V off, where 0.25 was allowed and predicting no change gives 0.44. That supports a large change's direction, and not its size. The other quantities are unchecked. No measured shift was compared for Ag. No measured shift was compared for Mo.", "limits": "There is no silicon channel, gate metal or fixed charge, and the layer was put at the interface by hand. The potentials have no explicit long-range electrostatics. PET-MAD's energies favour large dipoles more than r²SCAN's do, so it probably exaggerates differences between layers. The slab's free faces can set its gap. The melt's height is fixed by an assumed volume for each oxide, which the added thickness mostly repeats.", "note": "This is one small glass. Its step scatters from glass to glass by 0.6 to 1.2 V, depending on the layer, so only the mean of many is a prediction. A state's shares are as the DFT code divides it among the atoms, and another division would give other shares.", "zero_of_the_shifts": "The blank only adds HfO₂ to HfO₂, which should shift nothing, yet its vacuum step lies 0.26 ± 0.05 V from that of the stack with no layer, for an unknown cause. So the zero of these shifts is unsure by about that much, and those from the blank were mostly more negative than the measured ones.", "threshold_shift_of_all_cells_V": {"mean": -0.892, "standard_error": 0.084, "cells": 124, "mean_from_the_stack_with_no_layer": -0.617}, "r2SCAN": {"vacuum_step_hafnia_less_silica_eV": -1.281, "slab_gap_eV": 1.796, "highest_filled_state_shares": {"O": 0.42, "Si": 0.02, "Hf": 0.01, "Ag": 0.55, "Mo": 0.0}, "lowest_empty_state_shares": {"O": 0.37, "Si": 0.0, "Hf": 0.06, "Ag": 0.0, "Mo": 0.57}, "threshold_shift_V": 0.507, "largest_force_left_eV_per_angstrom": 0.111, "dopants": {"Ag": {"effective_coordination_number": 2.78, "oxygen_bond_angstrom": 2.286, "share_of_its_oxygens_on_Si": 0.38, "share_of_its_oxygens_on_Hf": 0.46}, "Mo": {"effective_coordination_number": 4.09, "oxygen_bond_angstrom": 1.803, "share_of_its_oxygens_on_Si": 0.22, "share_of_its_oxygens_on_Hf": 0.44}}, "Si_O_Si_bridges": 44, "oxygens_on_one_Si": 8, "O_O_bonds": 0}, "structure_from_the_learned_potentials": {"cell_angstrom": [10.5, 10.5, 29.0], "elements": "O O O O O O Si O O O O Si O Si O O O O O O Si Si O O O Si O O Si Si O O Si O O O Si Si O O O Si O Si O Si O O O O O Si Si Si O O Si Si O Si O Si O Si O O O Si O O O Si O O O Hf O O O Hf Hf Hf O O O Hf Hf O O O O O O O O O O O Hf O O Hf O Hf O Hf O O Hf Hf O O Hf O O Hf Hf Hf O O O O O Hf Hf Hf O O O O O O Hf O O O Hf Hf O O Hf Hf O O Ag Ag Mo Ag O Ag Ag O Mo O O Ag O O O O O", "tags": "10001101011011010100010001101011110100110100101110011000110110110010001012112222121121221212222111111221211221212112211222212111121221121112221211111111111111111", "positions_angstrom": [[0.162, 4.835, 13.413], [0.661, 9.747, 8.049], [6.392, 0.08, 5.784], [7.056, 6.276, 7.674], [9.253, 1.186, 11.6], [6.553, 4.54, 9.582], [3.548, 4.322, 8.296], [1.043, 0.426, 12.411], [1.014, 5.761, 5.426], [1.49, 9.192, 10.434], [8.425, 7.909, 12.76], [2.032, 4.522, 5.725], [3.498, 7.266, 11.236], [6.512, 9.452, 9.81], [0.21, 8.219, 5.931], [8.624, 2.068, 9.3], [8.786, 9.761, 6.774], [3.595, 5.302, 9.563], [6.623, 9.384, 8.198], [3.448, 2.837, 8.943], [7.683, 5.137, 8.605], [4.311, 8.632, 11.605], [4.848, 4.446, 7.326], [6.923, 8.059, 5.848], [3.56, 4.6, 5.073], [10.292, 6.42, 9.455], [7.376, 2.96, 11.444], [0.083, 6.417, 7.837], [1.525, 10.301, 9.281], [8.781, 2.547, 7.798], [7.269, 8.172, 10.408], [2.476, 4.951, 12.032], [1.719, 9.456, 12.044], [3.316, 9.812, 12.128], [0.452, 0.403, 5.67], [0.774, 2.983, 11.682], [10.4, 6.648, 6.227], [6.131, 1.59, 6.351], [1.221, 6.073, 10.102], [1.32, 8.248, 12.956], [1.228, 3.154, 5.276], [1.428, 3.968, 12.816], [7.602, 1.926, 6.91], [0.953, 1.858, 6.237], [9.694, 7.532, 10.498], [5.069, 4.354, 5.72], [8.97, 5.479, 9.549], [4.988, 9.211, 10.259], [7.584, 5.806, 11.602], [2.431, 1.623, 6.846], [10.278, 2.245, 7.291], [0.329, 1.464, 11.39], [7.989, 1.652, 10.714], [3.51, 1.493, 8.039], [5.62, 2.829, 5.399], [5.017, 1.381, 7.505], [8.27, 7.272, 11.282], [6.713, 4.464, 11.225], [8.871, 6.285, 5.741], [2.693, 5.955, 10.76], [0.843, 1.15, 9.879], [7.275, 6.494, 6.082], [5.326, 4.436, 12.005], [8.281, 7.305, 14.237], [2.263, 4.556, 7.337], [8.531, 4.134, 7.666], [6.994, 0.392, 10.445], [10.399, 9.663, 6.603], [6.222, 5.468, 5.327], [3.064, 0.186, 8.848], [9.583, 7.616, 15.137], [7.186, 9.444, 6.663], [6.332, 4.234, 18.906], [3.979, 10.229, 23.915], [5.669, 9.592, 19.379], [7.382, 0.256, 18.818], [9.216, 2.582, 21.913], [7.476, 7.789, 23.869], [7.481, 10.232, 23.917], [5.727, 3.83, 23.497], [5.427, 2.692, 19.799], [7.478, 1.172, 22.392], [8.901, 4.518, 19.077], [7.423, 1.849, 20.222], [3.977, 2.536, 23.864], [0.456, 0.424, 18.035], [3.982, 6.416, 22.391], [9.229, 0.052, 22.103], [2.453, 0.233, 18.457], [3.976, 4.98, 23.923], [4.64, 10.255, 15.983], [2.222, 2.576, 21.912], [0.482, 4.976, 23.927], [9.224, 7.83, 21.912], [5.731, 0.053, 22.1], [9.138, 1.372, 18.386], [2.389, 5.82, 17.837], [4.11, 7.317, 15.347], [2.139, 5.465, 19.722], [7.76, 4.642, 16.576], [5.32, 8.475, 12.855], [5.731, 9.081, 23.489], [5.724, 2.58, 21.909], [5.263, 8.731, 14.805], [7.477, 4.981, 23.927], [9.113, 8.697, 16.747], [3.986, 1.321, 20.306], [0.472, 2.534, 23.868], [9.226, 3.831, 23.502], [5.545, 7.608, 19.688], [5.73, 5.3, 22.107], [1.166, 2.322, 17.918], [7.478, 6.42, 22.397], [3.956, 6.472, 20.261], [4.4, 4.485, 16.125], [2.232, 9.078, 23.49], [0.482, 6.414, 22.395], [9.551, 2.758, 19.82], [5.601, 1.394, 18.21], [2.238, 7.825, 21.905], [7.471, 2.538, 23.87], [3.986, 7.787, 23.863], [9.23, 5.304, 22.115], [9.265, 7.731, 19.791], [3.978, 1.167, 22.39], [2.234, 2.239, 19.689], [0.486, 6.59, 20.241], [0.461, 1.225, 20.243], [0.874, 3.846, 19.992], [0.487, 7.784, 23.862], [7.613, 9.874, 17.057], [2.23, 5.298, 22.105], [9.229, 9.083, 23.495], [10.298, 8.945, 18.417], [7.419, 6.692, 20.192], [0.48, 10.225, 23.92], [4.131, 6.253, 16.996], [4.269, 10.127, 17.977], [3.581, 3.771, 19.539], [2.227, 0.05, 22.101], [0.478, 1.166, 22.394], [2.228, 3.83, 23.497], [4.102, 8.146, 18.078], [5.731, 7.829, 21.905], [4.861, 4.475, 14.066], [3.907, 2.772, 11.481], [9.468, 4.522, 14.807], [1.061, 9.124, 14.808], [5.986, 6.522, 17.947], [0.884, 1.459, 14.815], [2.098, 3.618, 16.34], [2.164, 3.128, 13.958], [7.572, 5.317, 18.127], [9.113, 2.856, 14.709], [8.085, 5.683, 14.241], [4.753, 2.305, 16.167], [8.196, 9.378, 19.918], [8.619, 7.011, 17.908], [10.447, 4.777, 16.184], [7.097, 8.035, 15.097], [10.447, 10.299, 16.218]]}, "structure_after_r2SCAN": {"cell_angstrom": [10.5, 10.5, 29.0], "elements": "O O O O O O Si O O O O Si O Si O O O O O O Si Si O O O Si O O Si Si O O Si O O O Si Si O O O Si O Si O Si O O O O O Si Si Si O O Si Si O Si O Si O Si O O O Si O O O Si O O O Hf O O O Hf Hf Hf O O O Hf Hf O O O O O O O O O O O Hf O O Hf O Hf O Hf O O Hf Hf O O Hf O O Hf Hf Hf O O O O O Hf Hf Hf O O O O O O Hf O O O Hf Hf O O Hf Hf O O Ag Ag Mo Ag O Ag Ag O Mo O O Ag O O O O O", "tags": "10001101011011010100010001101011110100110100101110011000110110110010001012112222121121221212222111111221211221212112211222212111121221121112221211111111111111111", "positions_angstrom": [[0.502, 4.762, 13.587], [0.661, 9.747, 8.049], [6.392, 0.08, 5.784], [7.056, 6.276, 7.674], [9.196, 1.08, 11.59], [6.566, 4.57, 9.619], [3.548, 4.322, 8.296], [0.98, 0.276, 12.433], [1.014, 5.761, 5.426], [1.516, 9.129, 10.395], [8.614, 7.814, 12.868], [2.032, 4.522, 5.725], [3.501, 7.175, 11.295], [6.52, 9.477, 9.825], [0.21, 8.219, 5.931], [8.65, 2.063, 9.302], [8.786, 9.761, 6.774], [3.634, 5.349, 9.516], [6.623, 9.384, 8.198], [3.448, 2.837, 8.943], [7.683, 5.137, 8.605], [4.319, 8.541, 11.643], [4.848, 4.446, 7.326], [6.923, 8.059, 5.848], [3.56, 4.6, 5.073], [10.317, 6.373, 9.457], [7.452, 2.994, 11.449], [0.083, 6.417, 7.837], [1.536, 10.281, 9.281], [8.781, 2.547, 7.798], [7.413, 8.356, 10.541], [2.564, 4.751, 11.929], [1.707, 9.347, 12.007], [3.3, 9.716, 12.136], [0.452, 0.403, 5.67], [0.674, 2.864, 11.827], [10.4, 6.648, 6.227], [6.131, 1.59, 6.351], [1.228, 5.982, 10.122], [1.312, 8.102, 12.879], [1.228, 3.154, 5.276], [1.576, 3.806, 12.802], [7.602, 1.926, 6.91], [0.953, 1.858, 6.237], [9.747, 7.508, 10.488], [5.069, 4.354, 5.72], [8.986, 5.451, 9.548], [5.028, 9.102, 10.3], [7.626, 5.874, 11.604], [2.431, 1.623, 6.846], [10.278, 2.245, 7.291], [0.282, 1.355, 11.437], [7.977, 1.658, 10.698], [3.51, 1.493, 8.039], [5.62, 2.829, 5.399], [5.017, 1.381, 7.505], [8.357, 7.326, 11.341], [6.789, 4.504, 11.252], [8.871, 6.285, 5.741], [2.718, 5.868, 10.751], [0.832, 1.092, 9.934], [7.275, 6.494, 6.082], [5.466, 4.479, 12.143], [8.479, 7.118, 14.315], [2.263, 4.556, 7.337], [8.531, 4.134, 7.666], [6.891, 0.477, 10.401], [10.399, 9.663, 6.603], [6.222, 5.468, 5.327], [3.064, 0.186, 8.848], [9.781, 7.44, 15.223], [7.186, 9.444, 6.663], [6.931, 3.945, 19.063], [4.589, 9.955, 24.114], [6.34, 9.3, 19.531], [8.02, -0.023, 18.979], [9.825, 2.308, 22.112], [8.085, 7.514, 24.068], [8.091, 9.957, 24.116], [6.336, 3.556, 23.696], [6.048, 2.408, 19.991], [8.088, 0.897, 22.591], [9.487, 4.234, 19.245], [8.037, 1.554, 20.407], [4.586, 2.262, 24.063], [1.093, 0.134, 18.242], [4.591, 6.142, 22.59], [9.838, -0.222, 22.302], [3.058, -0.082, 18.754], [4.586, 4.705, 24.122], [5.082, 10.021, 16.2], [2.831, 2.302, 22.111], [1.091, 4.702, 24.126], [9.833, 7.556, 22.11], [6.34, -0.221, 22.299], [9.784, 1.116, 18.558], [2.974, 5.539, 18.049], [4.342, 7.128, 15.564], [2.748, 5.168, 19.928], [8.344, 4.507, 16.738], [5.308, 8.396, 12.919], [6.341, 8.807, 23.688], [6.334, 2.305, 22.108], [5.44, 8.528, 14.875], [8.086, 4.706, 24.126], [9.788, 8.413, 16.942], [4.619, 1.03, 20.5], [1.081, 2.26, 24.066], [9.835, 3.556, 23.7], [6.141, 7.331, 19.883], [6.34, 5.026, 22.306], [1.901, 2.003, 18.032], [8.088, 6.145, 22.596], [4.561, 6.183, 20.465], [4.972, 4.298, 16.303], [2.842, 8.804, 23.689], [1.092, 6.139, 22.594], [10.145, 2.487, 20.022], [6.218, 1.12, 18.39], [2.847, 7.551, 22.104], [8.081, 2.263, 24.069], [4.595, 7.512, 24.062], [9.839, 5.029, 22.314], [9.904, 7.469, 19.984], [4.588, 0.893, 22.588], [2.86, 1.941, 19.87], [1.096, 6.302, 20.448], [1.067, 0.964, 20.427], [1.472, 3.546, 20.142], [1.096, 7.51, 24.06], [8.297, 9.56, 17.225], [2.84, 5.024, 22.304], [9.839, 8.808, 23.694], [10.982, 8.65, 18.634], [8.025, 6.41, 20.367], [1.089, 9.951, 24.119], [4.66, 6.057, 17.181], [4.865, 9.87, 18.207], [4.196, 3.481, 19.751], [2.836, -0.224, 22.3], [1.087, 0.892, 22.593], [2.837, 3.555, 23.696], [4.683, 7.89, 18.322], [6.341, 7.554, 22.104], [5.396, 4.452, 14.25], [4.25, 2.623, 12.446], [9.87, 4.438, 15.023], [1.412, 8.856, 14.776], [6.555, 6.254, 18.148], [1.202, 1.228, 14.862], [2.539, 3.38, 16.381], [2.417, 2.899, 13.845], [8.156, 5.086, 18.342], [9.65, 2.745, 14.934], [8.424, 5.478, 14.302], [5.246, 2.131, 16.418], [8.865, 9.139, 20.096], [9.233, 6.761, 18.116], [10.954, 4.746, 16.319], [7.193, 7.722, 15.104], [11.148, 9.974, 16.414]]}, "run_times": ["melt and quench of 2 cells with the learned potential PET-MAD, 64 runs (161 atoms): 1,907 to 6,423 s each on 4 vCPUs (AMD EPYC, Intel Xeon).", "r²SCAN relaxation, 124 runs (161 atoms): 119 to 1,151 s each on 16 vCPUs (AMD EPYC, Intel Xeon).", "HSE06 single point, 4 runs (161 atoms): 482 to 932 s each on 16 vCPUs (AMD EPYC, Intel Xeon)."]}